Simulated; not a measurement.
{"formula": "Zr3ZnAl3", "space_group": "C2/m", "property": "optical response and colour of a metal", "method": {"name": "r²SCAN", "program": "dft", "known_error": "In our tests on 21 metals, its reflectance near 633 nm missed the measured one by 4 percentage points in the median, but by 19 to 28 in copper, TiN and AuAl₂, and in an earlier test by 38 in VN."}, "notes": ["The spectrum is that of independent particles, without local fields or spin–orbit coupling. The free electrons' damping isn't calculated, but taken as 0.1 eV. The transitions between bands are smeared by 0.1 eV, and their lifetimes, which would smooth peaks and dips, are left out.", "A reflectance is a flat surface's at normal incidence, and the colour is that of its mirror reflection in daylight. They and ε are means over polarisations. The film is free-standing and has that mean ε, and the sunlight is AM1.5G. The sphere is far smaller than the wavelength, and a value for a range is a mean over photon energy.", "The lowest plasmon is taken as the first energy at which ε₁ rises through zero with an ε₂ under 2, or under 5 if that zero is sharp. The strongest peak of energy loss can lie far higher. Over 8 eV ε₁ often grazes zero, so the plasmon can be many eV wide, and another zero could have counted. Its energy hasn't been tested against measurement."], "caution": "The crystal's structure or ground state is in some doubt; see the notes after the results.", "structure": {"cell": {"a": 10.826, "b": 3.478, "c": 14.687, "beta": 107.74}, "sites": [["Zr", "4i", 0.0061, 0, 0.1295], ["Zr", "4i", 0.1286, 0, 0.4259], ["Zr", "4i", 0.2514, 0, 0.7308], ["Zn", "4i", 0.2897, 0, 0.1283], ["Al", "4i", 0.3606, 0, 0.9705], ["Al", "4i", 0.3965, 0, 0.4239], ["Al", "4i", 0.4819, 0, 0.2772]], "relaxed_in": "r²SCAN", "starting_structure": "a calculated one from the Alexandria database"}, "values": {"unscreened_plasma_energy_of_free_electrons_eV": 4.19, "least_unscreened_plasma_energy_over_polarisations_eV": 2.52, "polarisation_of_plasmon_and_onset": "in the direction in which the crystal conducts best", "lowest_plasmon_eV": 15.9, "interband_onset_eV": null, "reflectance_percent": {"450 nm": 45, "550 nm": 46, "633 nm": 49, "650 nm": 49}, "permittivity_at_633_nm": {"ε1": 2.8, "ε2": 17}, "interband_ε2": {"0.5 eV": 35, "0.75 eV": 28, "1 eV": 23, "1.25 eV": 19, "1.5 eV": 17, "2 eV": 16, "3 eV": 15, "5 eV": 11}, "colour_CIELAB": {"L*": 74, "a*": 1, "b*": 1, "C*": 2}, "sunlight_absorbed_by_an_opaque_piece_percent": 47, "daylight_through_a_10_nm_film_percent": 29, "width_of_hyperbolic_range_eV": 0.0, "absorption_of_a_small_sphere_in_water_um2_per_um3": {"400 to 700 nm": 14, "700 to 1350 nm": 6.3}, "mean_interband_ε2_from_800_to_2500_nm": 23}, "ground_state": {"method": "r²SCAN", "program": "dft", "energy_above_hull_meV_per_atom": 75, "magnetic_order": "none"}, "notes_on_the_results": {"notes": ["The free electrons' plasma energy is 4.19 eV (5.9 along b, 3.4 at 3° from a and 2.5 nearly perpendicular to the ab plane). The plasmon is given for light polarised in the direction in which the crystal conducts best. That polarisation's ε₁ first rises through zero at 2.72 eV, but with an ε₂ of 12 that is too damped to count as a plasmon. The lowest zero that is sharp, or has little loss, is the plasmon at 15.90 eV.", "For light polarised in the direction in which the crystal conducts best, the ε₂ of the transitions between bands is already over 1 at 0.3 eV, the lowest energy that is looked at, so no onset is given. A clear window, in which it stays under 1 just above the plasmon, is looked for only where the plasmon lies under 5 eV.", "At 633 nm, by axis, ε is −1.8 + 16i along b, 3.8 + 15i nearly perpendicular to the bc plane and 6.5 + 19i at 4° from c. Depending on the polarisation, the reflectance runs from 44 to 52%, a contrast of 8 points.", "The absorption of a small sphere of it in water has no strong, clear peak between 0.5 and 5 eV, but rises to 48 μm² per μm³ by 5 eV. The sphere's plasmon needs ε₁ near −3.5 and a small ε₂.", "From 3.04 eV to 5.35 eV, ε₁ is negative for one polarisation and positive for another, and that is the widest of several such stretches. But to count as hyperbolic it has to be larger in size than ε₂ in both, and no such range is 0.05 eV wide. Within that stretch it comes nearest at 4.48 eV, where ε is −3.0 + 12i at 33° from c and 1.9 + 12i at 15° from a.", "The remaining notes are on the crystal's structure and ground state.", "Started from a learned potential's guess instead, DFT relaxes the crystal into another form, with space group C2/m and 19.02 Å³ per atom, which is 13 meV per atom lower, and which the energy above the hull doesn't count."]}, "run_times": {"this_property": ["r²SCAN single point with independent-particle optics (14 atoms, 225 k-points, 167 bands, k·p interpolation between the k-points): 53 s on 16 vCPUs (AMD EPYC)."]}}